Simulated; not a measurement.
{"formula": "YbGa2", "space_group": "P6_3/mmc", "property": "orbital make-up of the electronic states", "method": {"name": "r²SCAN, with Löwdin's projections of the states", "program": "our DFT code", "known_error": "In our tests on 61 crystals, our DFT code and VASP agreed within 0.05 eV on a centre and 1 point on a share nine times in ten, but another choice of orbitals often changes a share by 10 to 60% of itself, and typically moves a centre by 0.1 eV, or by 0.3 for an early metal's d and 0.7 for a metal's p."}, "notes": ["Our DFT code projects the states on free atoms' orbitals, made orthogonal by Löwdin's method, and our own script averages over energy, so counts and shares are approximate.", "A shell's centre is the mean energy of the middle 80% of its filled states, over all its element's atoms, and its marks are the means around their 10% and 90% points. Its count includes its share of the bonds, so a formally empty shell has one too.", "Energies are from the Fermi level, and states are counted down to −12 eV, or −17 for Yb 5d, Ga 4s and Ga 4p. A shell may have gaps between its marks, so its centre is a mean and needn't be a level. Weight in a distant band can pull a mark far out, and the centre too.", "Densities of states are of both spins, and are converged to about 5%, except beside narrow peaks and in dips. Those at the Fermi level are averaged over about 0.1 eV, so beside a steep edge they take in its tail.", "The rest of the states lies in shells that aren't named, such as most elements' outer s, or in no orbital, as between the atoms. Most metals' empty p shells aren't projected on, so their neighbours' counts and shares take in part of that weight.", "The d shell of Yb is wide enough to take in part of the neighbours' states, so its weight in the filled states and at the Fermi level can be too high.", "These states are calculated without spin–orbit coupling, which would split Yb 4f.", "The remaining notes are on the crystal's structure and ground state.", "r²SCAN binds trivalent Yb too weakly, by about 0.6 eV for each Yb atom beyond its usual error, and divalent YbCl₂ by 0.4, in our tests against measurement. It also puts Yb's filled 4f levels too high, which narrows the gap of a compound of divalent Yb or closes it."], "caution": "The crystal's structure or ground state is in some doubt; see the notes after the results.", "values": {"filled_shells": {"Yb 5d": {"electrons_per_atom": 1.9, "centre_eV": -3.82, "lower_mark_eV": -8.2, "upper_mark_eV": -0.7}, "Yb 4f": {"electrons_per_atom": 13.7, "centre_eV": -0.33, "lower_mark_eV": -0.4, "upper_mark_eV": -0.3}, "Ga 4s": {"electrons_per_atom": 0.9, "centre_eV": -7.01, "lower_mark_eV": -9.4, "upper_mark_eV": -3.5}, "Ga 4p": {"electrons_per_atom": 2.0, "centre_eV": -3.08, "lower_mark_eV": -7.4, "upper_mark_eV": -1.1}}, "states_at_the_fermi_level_per_eV_per_atom": 0.29, "mean_states_per_eV_per_atom_in_ranges_from_the_fermi_level": {"−1.5 to 0 eV": 3.3, "−0.3 to 0 eV": null, "0 to 0.3 eV": 0.21, "0 to 1.5 eV": 0.43}, "shares_at_the_fermi_level_percent": {"Yb 4f": 55, "Yb 5d": 23, "Ga 4p": 18, "Ga 4s": 2, "the rest": 2}, "states_at_the_fermi_level_per_eV_per_atom_of_its_element": {"Yb 5d": 0.2, "Yb 4f": 0.48, "Ga 4s": 0.007, "Ga 4p": 0.078}}, "structure": {"cell": {"a": 4.41, "c": 7.156}, "sites": [["Yb", "2b", 0, 0, 0.25], ["Ga", "4f", "1/3", "2/3", 0.0401]], "relaxed_in": "r²SCAN", "starting_structure": "a measured one from the Crystallography Open Database"}, "ground_state": {"method": "r²SCAN", "program": "our DFT code", "energy_above_hull_meV_per_atom": 0, "magnetic_order": "none"}, "notes_on_the_results": {"notes": ["No value is given for the mean density of states from −0.3 to 0 eV, since the k-mesh may be too coarse for it.", "Within 1.5 eV of the Fermi level the density of states, per eV and atom and averaged over about 0.1 eV, is highest (20.24) at −0.35 eV. It stays above half of that from −0.42 to −0.23 eV. Within 1.5 eV of the Fermi level it is lowest (0.13) at −0.75 eV.", "The remaining notes are on the crystal's structure and ground state.", "Only estimates put some other structures of this formula higher, so one may still be lower. They rest partly on a stored DFT result in VASP's r²SCAN, shifted by a fit to the scale of our DFT code's r²SCAN, and partly on a structure that a learned potential relaxed, and DFT didn't."]}, "run_times": {"this_property": ["Our DFT code, r²SCAN single point with density of states (6 atoms, 405 k-points, 2,601-point k-mesh for the density of states): 28 s on 4 vCPUs (AMD EPYC)."]}}